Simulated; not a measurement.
{"material": "amorphous SiO₂/largely crystalline HfO₂ with an oxide layer of 50% Mo and 50% P", "family": "dipole layers between amorphous silica and largely crystalline hafnia", "design": {"dopant": "Mo", "codopant": "P", "share": 50}, "added_cations_1e14_per_cm2": {"Mo": 3.63, "P": 3.63}, "method": "Learned potentials made this structure. NEP89 quenched the two films, and PET-MAD relaxed them, and then, with every mass set to 25 u, melted the middle of the stack at 5000 K, held it at 3200 K for 4.5 ps, cooled it to 1400 K in 9 ps and then to 100 K, and relaxed it. r²SCAN at 500 eV (PAW, Γ point, dipole correction) then relaxed it for up to 12 steps, towards 0.12 eV/Å. Atoms tagged 0 stayed where the potentials put them, and those tagged 2 moved as one body. The undoped stacks' and crystalline oxides' values were calculated beforehand in the DFT code, with the same PAW files. A threshold shift is the vacuum step of a blank, which is the same stack with a layer of HfO₂, less this stack's. In trials with P alone, no chain of bonds joined the silica to the hafnia in 3 of 16 cells. The shift of such a cell is that of two separate faces with the oxide between them, and not of a bonded gate stack.", "check_against_measurements": "This method missed its check: for six elements, differences between mean shifts were 0.32 V off, where 0.25 was allowed and predicting no change gives 0.44. That supports a large change's direction, and not its size. The other quantities are unchecked. No measured shift was compared for Mo. No measured shift was compared for P.", "limits": "There is no silicon channel, gate metal or fixed charge, and the layer was put at the interface by hand. The potentials have no explicit long-range electrostatics. PET-MAD's energies favour large dipoles more than r²SCAN's do, so it probably exaggerates differences between layers. The slab's free faces can set its gap. The melt's height is fixed by an assumed volume for each oxide, which the added thickness mostly repeats.", "note": "This is one small glass. Its step scatters from glass to glass by 0.6 to 1.2 V, depending on the layer, so only the mean of many is a prediction. A state's shares are as the DFT code divides it among the atoms, and another division would give other shares.", "zero_of_the_shifts": "The blank only adds HfO₂ to HfO₂, which should shift nothing, yet its vacuum step lies 0.26 ± 0.05 V from that of the stack with no layer, for an unknown cause. So the zero of these shifts is unsure by about that much, and those from the blank were mostly more negative than the measured ones.", "threshold_shift_of_all_cells_V": {"mean": -0.335, "standard_error": 0.084, "cells": 124, "mean_from_the_stack_with_no_layer": -0.061}, "r2SCAN": {"vacuum_step_hafnia_less_silica_eV": -2.197, "slab_gap_eV": 2.615, "highest_filled_state_shares": {"O": 0.93, "Si": 0.0, "Hf": 0.07, "Mo": 0.0, "P": 0.0}, "lowest_empty_state_shares": {"O": 0.39, "Si": 0.0, "Hf": 0.06, "Mo": 0.55, "P": 0.0}, "threshold_shift_V": 0.407, "largest_force_left_eV_per_angstrom": 0.12, "dopants": {"Mo": {"effective_coordination_number": 3.75, "oxygen_bond_angstrom": 1.783, "share_of_its_oxygens_on_Si": 0.11, "share_of_its_oxygens_on_Hf": 0.39}, "P": {"effective_coordination_number": 3.96, "oxygen_bond_angstrom": 1.538, "share_of_its_oxygens_on_Si": 0.0, "share_of_its_oxygens_on_Hf": 0.75}}, "Si_O_Si_bridges": 47, "oxygens_on_one_Si": 2, "O_O_bonds": 0}, "structure_from_the_learned_potentials": {"cell_angstrom": [10.5, 10.5, 31.0], "elements": "O O Si O Si O Si O O O O Si O Si O O Si O O O O O O Si O O O O Si O O O Si Si Si O O Si O O Si O Si O O Si Si O O Si O Si Si O Si Si O O O O O O O O O O O Si O O Si Si Hf O O Hf O Hf Hf O O O O O O Hf O Hf O O O O O Hf Hf O Hf Hf O O Hf Hf O O Hf Hf Hf O O Hf O Hf O O O O O O Hf Hf O O O Hf O Hf O O O O O O O O O O O O Hf O O O Hf Hf Mo O Mo O O O O P Mo O O O O P O Mo O O O O O O O O O O P P O O", "tags": "111000110001001010101111110011110111101001001100010100001011100110110101222222112212222211212222122111211211212111222212121211211121111121121121111111111111111111111111111111", "positions_angstrom": [[7.229, 2.8, 10.561], [3.504, 5.579, 10.158], [0.586, 6.316, 11.089], [10.055, 2.446, 9.203], [4.059, 4.326, 6.253], [10.076, 6.903, 8.045], [3.416, 6.234, 11.644], [8.219, 1.528, 12.632], [9.13, 8.247, 6.166], [6.52, 6.773, 8.008], [8.006, 0.011, 6.098], [4.443, 8.824, 10.739], [5.602, 4.932, 6.187], [1.937, 6.441, 5.945], [1.207, 7.364, 9.992], [5.473, 0.71, 6.835], [6.328, 5.495, 12.111], [7.048, 4.171, 8.24], [7.21, 6.835, 12.368], [9.766, 10.467, 7.951], [8.888, 0.36, 10.372], [5.483, 7.902, 9.978], [3.571, 9.64, 9.64], [3.034, 0.674, 9.678], [4.836, 3.402, 9.588], [9.845, 7.09, 11.773], [3.003, 5.303, 5.407], [2.064, 6.485, 7.57], [8.919, 0.202, 11.973], [7.001, 4.149, 12.795], [2.063, 3.432, 9.619], [4.725, 5.669, 12.479], [3.913, 1.186, 6.679], [8.359, 7.738, 11.644], [6.389, 3.871, 9.68], [5.286, 9.838, 11.692], [1.851, 5.948, 12.086], [9.46, 9.825, 6.461], [6.435, 5.259, 10.509], [7.665, 1.368, 8.293], [1.809, 9.397, 6.202], [8.068, 7.851, 10.041], [6.841, 5.403, 7.184], [6.835, 9.361, 8.211], [8.323, 9.229, 12.318], [0.496, 3.418, 10.118], [6.793, 7.977, 9.067], [0.389, 10.054, 5.677], [3.007, 0.001, 5.97], [4.718, 0.762, 12.201], [3.948, 2.685, 5.961], [3.455, 4.22, 9.296], [1.074, 7.456, 8.406], [0.328, 6.162, 5.64], [9.141, 1.09, 8.967], [9.542, 6.713, 6.518], [8.123, 4.109, 15.928], [3.537, 4.511, 7.734], [3.897, 1.334, 10.911], [5.729, 1.927, 12.579], [0.051, 4.968, 10.316], [3.166, 1.264, 8.125], [1.465, 8.93, 7.765], [0.372, 2.729, 11.571], [3.529, 7.847, 11.624], [2.218, 7.992, 5.44], [10.468, 0.219, 12.436], [7.109, 2.629, 12.182], [8.254, 5.712, 6.405], [1.552, 0.717, 10.374], [6.946, 0.243, 7.341], [1.03, 1.277, 11.84], [9.836, 8.805, 25.156], [2.832, 2.308, 23.587], [8.081, 4.712, 25.582], [8.084, 0.897, 24.067], [9.83, 2.31, 23.584], [4.583, 0.897, 24.07], [3.641, 1.918, 20.803], [8.073, 0.121, 21.999], [2.832, 7.555, 23.57], [1.084, 9.949, 25.588], [7.6, 0.914, 18.67], [8.087, 9.954, 25.588], [9.834, 5.028, 23.768], [6.334, 8.806, 25.16], [6.332, 10.282, 23.778], [1.085, 6.143, 24.05], [2.136, 5.021, 19.533], [7.822, 3.314, 20.947], [4.58, 9.953, 25.593], [9.83, 5.214, 19.997], [9.839, 7.556, 23.568], [2.834, 3.561, 25.168], [6.333, 3.564, 25.164], [8.081, 2.268, 25.54], [2.968, 9.178, 21.748], [9.832, 3.562, 25.166], [9.835, 10.282, 23.772], [0.042, 9.184, 17.714], [3.508, 0.135, 17.96], [6.284, 4.832, 21.461], [4.585, 2.266, 25.544], [5.279, 3.184, 20.846], [6.383, 9.308, 21.657], [1.084, 0.896, 24.066], [9.572, 4.126, 21.654], [0.981, 5.498, 21.998], [1.084, 7.507, 25.526], [8.438, 6.748, 19.834], [1.084, 4.706, 25.584], [0.47, 4.844, 18.254], [2.501, 7.316, 20.619], [6.106, 9.4, 19.738], [6.334, 5.029, 23.762], [8.086, 7.513, 25.522], [6.329, 2.308, 23.583], [2.835, 5.026, 23.77], [1.425, 8.269, 19.065], [8.084, 6.146, 24.048], [5.152, 10.157, 17.091], [4.585, 4.71, 25.584], [8.172, 5.628, 21.987], [2.833, 8.804, 25.158], [1.036, 9.09, 22.214], [6.844, 9.788, 17.966], [1.079, 2.263, 25.541], [4.422, 5.691, 21.845], [7.982, 8.124, 21.273], [4.685, 1.488, 19.095], [6.336, 7.559, 23.57], [9.658, 7.55, 16.07], [6.636, 5.902, 19.904], [4.494, 0.492, 21.904], [1.956, 1.666, 19.378], [10.41, 0.216, 20.192], [4.587, 7.512, 25.522], [8.708, 5.582, 17.776], [6.653, 2.347, 19.51], [2.834, 10.28, 23.774], [2.78, 9.765, 19.781], [4.702, 8.367, 21.943], [4.584, 6.145, 24.049], [9.692, 9.3, 21.615], [2.609, 5.411, 21.173], [8.27, 8.112, 18.196], [3.02, 1.663, 14.636], [0.084, 2.695, 20.65], [7.213, 6.63, 15.196], [1.895, 3.737, 17.284], [2.087, 1.564, 12.996], [0.85, 1.388, 20.435], [2.868, 7.242, 16.272], [2.611, 8.084, 14.84], [1.571, 3.131, 14.852], [2.844, 3.653, 21.428], [9.303, 5.624, 13.842], [9.282, 8.672, 17.062], [4.076, 0.432, 13.691], [8.734, 5.945, 15.379], [1.698, 1.106, 21.715], [2.718, 8.785, 17.484], [2.544, 5.407, 15.498], [4.193, 2.826, 14.88], [8.369, 9.719, 16.453], [2.693, 0.9, 16.237], [0.193, 4.915, 16.111], [10.201, 7.939, 20.103], [1.369, 6.67, 17.796], [9.488, 3.286, 17.972], [8.303, 4.082, 17.451], [1.587, 4.263, 15.858], [4.526, 7.045, 16.48], [6.966, 3.684, 18.09]]}, "structure_after_r2SCAN": {"cell_angstrom": [10.5, 10.5, 31.0], "elements": "O O Si O Si O Si O O O O Si O Si O O Si O O O O O O Si O O O O Si O O O Si Si Si O O Si O O Si O Si O O Si Si O O Si O Si Si O Si Si O O O O O O O O O O O Si O O Si Si Hf O O Hf O Hf Hf O O O O O O Hf O Hf O O O O O Hf Hf O Hf Hf O O Hf Hf O O Hf Hf Hf O O Hf O Hf O O O O O O Hf Hf O O O Hf O Hf O O O O O O O O O O O O Hf O O O Hf Hf Mo O Mo O O O O P Mo O O O O P O Mo O O O O O O O O O O P P O O", "tags": "111000110001001010101111110011110111101001001100010100001011100110110101222222112212222211212222122111211211212111222212121211211121111121121121111111111111111111111111111111", "positions_angstrom": [[7.211, 2.783, 10.564], [3.496, 5.576, 10.154], [0.587, 6.301, 11.097], [10.055, 2.446, 9.203], [4.059, 4.326, 6.253], [10.076, 6.903, 8.045], [3.417, 6.228, 11.641], [8.206, 1.503, 12.629], [9.13, 8.247, 6.166], [6.52, 6.773, 8.008], [8.006, 0.011, 6.098], [4.449, 8.806, 10.722], [5.602, 4.932, 6.187], [1.937, 6.441, 5.945], [1.19, 7.358, 9.997], [5.473, 0.71, 6.835], [6.325, 5.478, 12.122], [7.048, 4.171, 8.24], [7.223, 6.806, 12.4], [9.766, 10.467, 7.951], [8.895, 0.354, 10.371], [5.48, 7.874, 9.969], [3.578, 9.622, 9.625], [3.038, 0.654, 9.669], [4.837, 3.398, 9.591], [9.834, 7.037, 11.808], [3.003, 5.303, 5.407], [2.064, 6.485, 7.57], [8.922, 0.184, 11.968], [6.979, 4.12, 12.805], [2.072, 3.413, 9.613], [4.721, 5.657, 12.478], [3.913, 1.186, 6.679], [8.359, 7.713, 11.653], [6.389, 3.869, 9.68], [5.321, 9.821, 11.648], [1.855, 5.947, 12.094], [9.46, 9.825, 6.461], [6.443, 5.249, 10.521], [7.665, 1.368, 8.293], [1.809, 9.397, 6.202], [8.061, 7.832, 10.053], [6.841, 5.403, 7.184], [6.835, 9.361, 8.211], [8.335, 9.208, 12.316], [0.513, 3.398, 10.125], [6.793, 7.977, 9.067], [0.389, 10.054, 5.677], [3.007, 0.001, 5.97], [4.729, 0.722, 12.186], [3.948, 2.685, 5.961], [3.457, 4.215, 9.295], [1.074, 7.456, 8.406], [0.328, 6.162, 5.64], [9.141, 1.09, 8.967], [9.542, 6.713, 6.518], [8.099, 3.64, 16.006], [3.537, 4.511, 7.734], [3.904, 1.309, 10.908], [5.712, 1.903, 12.591], [0.066, 4.947, 10.331], [3.166, 1.264, 8.125], [1.465, 8.93, 7.765], [0.423, 2.706, 11.582], [3.537, 7.842, 11.626], [2.218, 7.992, 5.44], [10.466, 0.208, 12.447], [7.093, 2.604, 12.181], [8.254, 5.712, 6.405], [1.561, 0.689, 10.375], [6.946, 0.243, 7.341], [1.054, 1.239, 11.85], [9.714, 8.201, 25.367], [2.71, 1.704, 23.798], [7.959, 4.108, 25.794], [7.963, 0.294, 24.278], [9.708, 1.706, 23.795], [4.461, 0.294, 24.282], [3.523, 1.391, 21.0], [7.968, -0.502, 22.222], [2.711, 6.952, 23.782], [0.962, 9.346, 25.799], [7.388, 0.369, 18.954], [7.965, 9.35, 25.799], [9.712, 4.425, 23.979], [6.213, 8.203, 25.371], [6.211, 9.679, 23.989], [0.964, 5.54, 24.262], [2.019, 4.505, 19.711], [7.697, 2.783, 21.076], [4.459, 9.35, 25.804], [9.704, 4.648, 20.155], [9.717, 6.952, 23.779], [2.713, 2.957, 25.38], [6.212, 2.961, 25.375], [7.96, 1.664, 25.751], [2.849, 8.65, 21.922], [9.71, 2.958, 25.377], [9.714, 9.679, 23.983], [-0.174, 8.698, 17.95], [3.305, -0.255, 18.062], [6.169, 4.272, 21.668], [4.463, 1.662, 25.755], [5.172, 2.62, 21.081], [6.274, 8.717, 21.876], [0.962, 0.293, 24.277], [9.456, 3.572, 21.807], [0.85, 4.949, 22.185], [0.962, 6.904, 25.737], [8.301, 6.184, 19.994], [0.962, 4.102, 25.795], [0.38, 4.394, 18.408], [2.363, 6.792, 20.816], [5.973, 8.765, 19.961], [6.212, 4.426, 23.974], [7.965, 6.91, 25.733], [6.207, 1.705, 23.794], [2.714, 4.422, 23.981], [1.263, 7.828, 19.254], [7.963, 5.543, 24.26], [4.956, 9.642, 17.336], [4.464, 4.106, 25.795], [8.051, 5.036, 22.202], [2.712, 8.201, 25.369], [0.921, 8.533, 22.426], [6.646, 9.248, 18.203], [0.958, 1.659, 25.752], [4.306, 5.135, 22.042], [7.851, 7.507, 21.486], [4.51, 1.044, 19.243], [6.214, 6.955, 23.781], [9.496, 7.096, 16.256], [6.518, 5.299, 20.083], [4.36, -0.044, 22.107], [1.796, 1.126, 19.544], [10.332, -0.406, 20.393], [4.466, 6.909, 25.733], [8.611, 5.073, 17.906], [6.482, 1.895, 19.62], [2.712, 9.677, 23.986], [2.683, 9.248, 19.95], [4.568, 7.841, 22.206], [4.462, 5.541, 24.26], [9.571, 8.679, 21.836], [2.486, 4.897, 21.352], [8.09, 7.566, 18.393], [3.029, 1.452, 14.68], [-0.069, 2.069, 20.892], [7.124, 6.138, 15.252], [1.826, 3.339, 17.412], [2.136, 1.474, 12.999], [0.734, 0.797, 20.628], [2.769, 6.885, 16.432], [2.646, 7.701, 14.97], [1.5, 2.8, 14.971], [2.705, 3.122, 21.6], [9.321, 5.336, 13.951], [9.086, 8.177, 17.274], [4.108, 0.31, 13.671], [8.659, 5.493, 15.476], [1.609, 0.519, 21.892], [2.442, 8.435, 17.587], [2.466, 5.058, 15.675], [4.151, 2.656, 14.957], [8.162, 9.229, 16.694], [2.759, 0.606, 16.271], [0.118, 4.534, 16.26], [10.066, 7.36, 20.295], [1.267, 6.228, 18.013], [9.44, 2.789, 18.054], [8.25, 3.573, 17.534], [1.514, 3.901, 16.002], [4.411, 6.723, 16.77], [6.909, 3.141, 18.137]]}, "run_times": ["melt and quench of 2 cells with the learned potential PET-MAD, 64 runs (174 atoms): 2,265 to 5,448 s each on 4 vCPUs (AMD EPYC, Intel Xeon).", "r²SCAN relaxation, 127 runs (174 atoms): 117 to 1,138 s each on 16 vCPUs (AMD EPYC, Intel Xeon).", "HSE06 single point, 4 runs (174 atoms): 547 to 857 s each on 16 vCPUs (AMD EPYC)."]}